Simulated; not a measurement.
{"formula": "CrB4", "space_group": "Immm", "property": "Seebeck coefficient against doping and temperature", "of": {"carriers": "holes"}, "method": {"name": "Boltzmann equation at a constant relaxation time, on HSE06's bands with spin–orbit coupling, as our own script fitted them to its levels and r²SCAN's", "program": "The DFT code and BoltzTraP2 26.3.1", "known_error": "In our tests on five undoped semimetals at 300 K, it had the wrong sign in two, and missed the measured coefficients by 8 to 79 μV/K, while it gave another, Fe₂VAl, a false gap of about 1 eV. In later tests with the DFT code on ScAs and WSi₂, whose bands overlap by over 1 eV, it had the right signs, and missed their small coefficients by up to 7 μV/K. Our only test on a doped crystal whose bands overlap by over 0.1 eV in r²SCAN was Cu₃SbSe₄, which is really a semiconductor, and there it missed measured coefficients by up to 370 μV/K."}, "notes": ["BoltzTraP2 interpolated the bands from 725 k-points that symmetry leaves distinct, and misses further points near the edges by about 13 meV.", "Each mass is that of one parabolic band with as many holes and the same conductivity or Seebeck coefficient. Those are of the holes alone, and count the undoped crystal's own among them.", "The values without an axis are for grains of all orientations side by side.", "While one sign of carrier conducts, the coefficient depends on how the relaxation time changes with energy, and not on its length. The second set of values has scattering in proportion to the density of states, which in doped crystals missed measurements by more, nearly always falling short, and sometimes had the wrong sign. Among undoped semimetals it had the measured sign in CoSi, NbP, NbAs, TaAs and ScAs, but on r²SCAN's bands not in Fe₂VAl.", "Doping only moves the Fermi level in the static crystal's bands, which is crude at 10²¹ per cm³. Phonon drag and polarons are left out, and whether the crystal can be so doped or so heated isn't calculated.", "The remaining notes are on the crystal's structure and ground state.", "A real form can lie above another if it is made at high pressure or temperature. DFT can also misrank two forms, as r²SCAN puts rutile above anatase, and hcp Co above bcc.", "r²SCAN puts the magnetic metals Cr, Fe and Co too low in energy beside many of their compounds, so one that has been made can seem unstable, most of all where that element is among its competing phases."], "caution": "Some of these results are doubtful; see the notes after them.", "structure": {"cell": {"a": 2.85, "b": 4.731, "c": 5.46}, "sites": [["Cr", "2a", 0, 0, 0], ["B", "8l", 0, 0.1961, 0.3422]], "relaxed_in": "r²SCAN", "starting_structure": "a calculated one from the Materials Project"}, "values": {"seebeck_coefficient_microvolt_per_K": null}, "ground_state": {"method": "r²SCAN", "program": "dft", "energy_above_hull_meV_per_atom": 9, "magnetic_order": "none"}, "notes_on_the_results": {"notes": ["The fit to HSE06's levels misses by more than our check allows. The interpolation misses further points near the edges by about 13 meV, which is more than our check allows. So the figures are only a guide, and aren't counted as this crystal's values.", "The bands are r²SCAN's, corrected by a fit to HSE06's own levels at 143 k-points. Near the edges the fit misses a point that is left out of it by about 31 meV, on average.", "The bands have an overlap of 0.48 eV, against an overlap of 0.55 eV in r²SCAN with spin–orbit coupling. A narrow gap or an overlap can change much with the method, and these results with it.", "Within 0.3 eV of their top, the valence bands have maxima at a point near k = (0, 0, 0.78) (2 valleys). Here k is in the reciprocal axes of the conventional cell. Valleys with a barrier of under 15 meV between them count as one.", "If the real crystal has a gap, even HSE06 may leave it too narrow or closed, since the structure was relaxed without one, which can move the bonds that set it.", "The undoped crystal's own electrons and holes change the coefficient by 10 μV/K or more up to 10²¹ per cm³ at 300 K, up to 10²¹ at 600 K and up to 10²¹ at 900 K, and the second set's often at heavier doping and lower temperature too. Those values, of which some even have their sign reversed, hang on the overlap, and on giving electrons and holes the same relaxation time.", "The undoped values hang on the overlap, and the coefficient above all on the assumption that electrons and holes have the same relaxation time.", "The highest power factor is sought among the dopings of 10¹⁷ to 10²¹ per cm³ that give the coefficient the carriers' own sign, and leave the Fermi level within 0.5 eV of the overlap. At 300, 600 and 900 K it is still rising at one of those limits. At 300, 600 and 900 K its coefficient is under 100 μV/K in size, so the carriers' own conduction of heat would leave a poor thermoelectric.", "The remaining notes are on the crystal's structure and ground state.", "The crystal lies 9 meV per atom above another structure of this formula, one from the Materials Project in space group Pnnm."]}, "run_times": {"this_property": ["r²SCAN+SOC single point with band energies, 6 runs (5 atoms, 1,440 k-points): from 7 s (bands at 55 k-points) to 9 s (bands at 70 k-points) on 16 vCPUs (AMD EPYC), summing to 50 s.", "Gaussian-process model of a hybrid's correction to the bands, 5 runs: 1 to 3 s each on 4 vCPUs (AMD EPYC), summing to 10 s.", "HSE06+SOC single point with band energies, 4 runs (5 atoms, 256 k-points, light settings): from 3.2 min (bands at 20 k-points) to 4.3 min (bands at 28 k-points) on 16 vCPUs (AMD EPYC), summing to 14 min.", "BoltzTraP2, band interpolation and Boltzmann transport (5 atoms, 4 bands, 725 irreducible k-points): 14 s on 4 vCPUs (AMD EPYC).", "BoltzTraP2, band interpolation and search for valleys (5 atoms, 4 bands, 725 irreducible k-points): 12 s on 4 vCPUs (AMD EPYC).", "Together these used 4.0 vCPU-hours."]}}